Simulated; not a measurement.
{"formula": "CaZnSn", "space_group": "P6_3mc", "property": "surface energy and work function", "of": {"face": "(1 0 -1 0)", "termination": "half a plane of Ca, with ZnSn at 1.34 Å beneath it as cut"}, "method": {"name": "r²SCAN on a slab", "program": "dft", "known_error": "In our r²SCAN tests, work functions were 0.2 eV too low on average and up to 0.7 (37 faces of 16 crystals), and five elements' mean surface energies within 21% of measurement; compounds' are untested."}, "notes": ["The surface stress is rough: in our test on one face of a metal, it went from 0.8 to 1.9 N/m with the mesh and the thickness.", "The cut leaves half of one plane on each side, and a face that ends in a whole plane can have very different values.", "The cut breaks 17.0 Ca–Sn (3.16 to 3.42 Å), 17.0 Ca–Zn (3.04 to 3.57 Å), 5.7 Ca–Ca (3.79 Å) and 5.7 Zn–Sn (2.77 Å) bonds per nm², for the two new faces together.", "The slab is bare and stoichiometric. A learned potential (PET-OMat) chose its cut and starting positions, from which r²SCAN relaxed it. A reconstruction may have been missed, and no other thickness was tried.", "The values leave out spin–orbit coupling."], "values": {"surface_energy_J_per_m2": 1.04, "work_function_eV": 2.29, "tensile_surface_stress_averaged_over_directions_N_per_m": -0.1, "outer_atoms_move_out_from_slab_middle_A": {"Ca": -0.24}}, "structure": {"cell": {"a": 4.644, "c": 7.579}, "sites": [["Ca", "2a", 0, 0, 0], ["Zn", "2b", "1/3", "2/3", 0.1882], ["Sn", "2b", "1/3", "2/3", 0.7802]], "relaxed_in": "r²SCAN", "starting_structure": "a measured one from the Crystallography Open Database", "slab": {"atoms": 24, "thickness_A": 16.1, "surface_cell": {"a": 4.64, "b": 7.58, "gamma": 90.0}}}, "ground_state": {"method": "r²SCAN", "program": "dft", "energy_above_hull_meV_per_atom": 0, "magnetic_order": "none"}, "notes_on_the_results": {"notes": ["Another cut of this face gives 1.15 J/m², as the mean of its two sides."]}, "run_times": {"this_property": ["The learned potential PET-OMat, first guess at the structure, which DFT may not use (6 atoms): 9 s on 4 vCPUs (Intel Xeon).", "The learned potential PET-OMat, screening and relaxations of candidate slabs, 3 runs (at most 112 atoms): from 40 s (1 face) to 3.3 min (12 faces) on 16 vCPUs, summing to 5.1 min.", "r²SCAN relaxation in a fixed cell, 5 runs (cell with vacuum): from 16 s (12 atoms, 64 k-points, 5 steps) to 4.3 min (60 atoms, 16 k-points, 7 steps) on 16 vCPUs (AMD EPYC), summing to 8.1 min.", "r²SCAN single point, 4 runs: from 13 s (6 atoms, 1,296 k-points) to 82 s (6 atoms, 1,632 k-points) on 4 vCPUs (AMD EPYC), summing to 3.3 min.", "r²SCAN single point, 5 runs: from 51 s (12 atoms, 720 k-points) to 3.4 min (60 atoms, 30 k-points, cell with vacuum) on 16 vCPUs (AMD EPYC), summing to 7.7 min.", "Together these used 5.8 vCPU-hours.", "These runs were for 5 cuts of its faces together."]}}